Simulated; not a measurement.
{"formula": "La3Pd2Pt2Ge4", "space_group": "Immm", "property": "plasma frequency and Fermi velocity", "method": {"name": "r²SCAN", "program": "The DFT code and BoltzTraP2 26.3.1", "known_error": "In our tests on 28 metals, its plasma frequencies missed the measured ones by 13% in the median and were mostly too high, most of all in the magnets Fe and FeSn, at 1.7 and 2.6 times the measured."}, "notes": ["BoltzTraP2 interpolated the bands from 1056 irreducible k-points. The sums over the Fermi surface are at 300 K, without spin–orbit coupling. The plasma frequency is Drude's, unscreened. All electrons are taken to have one mean free path λ, which isn't calculated. Correlations that make electrons heavier are left out."], "values": {"plasma_frequency_eV": 3.45, "rms_fermi_velocity_1e5_m_per_s": 3.92, "resistivity_times_mean_free_path_1e-16_ohm_m2": 17.9, "lowest_plasma_frequency_eV": 2.78, "highest_plasma_frequency_eV": 4.1, "resistivity_times_mean_free_path_along_best_axis_1e-16_ohm_m2": 12.5, "resistivity_times_mean_free_path_along_worst_axis_1e-16_ohm_m2": 28.0}, "structure": {"cell": {"a": 4.262, "b": 4.398, "c": 25.125}, "sites": [["La", "2a", 0, 0, 0], ["La", "4j", 0.5, 0, 0.3514], ["Pd", "4j", 0.5, 0, 0.0973], ["Pt", "4i", 0, 0, 0.2484], ["Ge", "4i", 0, 0, 0.45], ["Ge", "4j", 0.5, 0, 0.1964]], "relaxed_in": "r²SCAN", "starting_structure": "a calculated one from the Open Quantum Materials Database"}, "ground_state": {"method": "r²SCAN", "program": "dft", "energy_above_hull_meV_per_atom": 57, "magnetic_order": "none"}, "notes_on_the_results": {"notes": ["The plasma frequency is 4.10 eV along a, 3.35 along b and 2.78 along c, with a root mean square of 3.45. On their own k-mesh, these sums have 0.64 states per eV and atom at the Fermi level.", "The resistivity times λ is 12.5 × 10⁻¹⁶ Ω m² along a, 19.3 along b and 28.0 along c, with a harmonic mean of 17.9.", "The remaining notes are on the crystal's structure and ground state.", "The crystal lies 57 meV per atom above another structure of this formula, one built by analogy with a form of La₃Rh₂Pt₂Ge₄, in space group Immm too but with its atoms arranged differently."]}, "run_times": {"this_property": ["r²SCAN single point with band energies, 7 runs (11 atoms, 200 k-points): from 19 s (bands at 75 k-points) to 65 s (bands at 1,056 k-points) on 16 vCPUs (Intel Xeon), summing to 4.1 min.", "BoltzTraP2, band interpolation and Boltzmann transport, 4 runs (11 atoms, 8 bands): from 5 s (75 irreducible k-points) to 13 s (1,056 irreducible k-points) on 4 vCPUs (Intel Xeon), summing to 28 s.", "Together these used 68 vCPU-minutes."]}}